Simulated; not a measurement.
{"formula": "BiSbS3", "space_group": "Pnma", "property": "refractive index and optical absorption", "method": {"name": "r²SCAN+rVV10 by independent particles, moved to HSE06's gap, without excitons, local fields, phonons or spin–orbit coupling", "program": "dft", "known_error": "In our tests on 54 crystals with direct gaps over 1.2 eV, it missed the refractive index measured below the gap by 3% on average, while Abbe numbers were about a quarter too high, and absorption near the edge was often only half the measured."}, "notes": ["Local fields would lower the index and the absorption most for light polarised perpendicular to its chains. If p, d or f levels of Bi and Sb form a band edge, spin–orbit coupling mixes them, which can brighten a weak or forbidden transition, though not one that parity forbids, and can shrink the spread between polarisations.", "The onsets share the error of HSE06's gap. In our tests on 56 compounds of Tl, Pb or Bi, HSE06 without spin–orbit coupling missed the measured gap by 0.5 eV on average, and was usually too wide.", "Coordinates of k are in the reciprocal axes of the conventional cell.", "The remaining notes are on the crystal's structure and ground state.", "Without spin–orbit coupling, the gap in r²SCAN+rVV10 of a compound of Pb, Bi or Po can be far wider than the real one, as it is in PbTe and Bi₂Te₃.", "With spin–orbit coupling a gap in r²SCAN+rVV10 is usually too narrow, so it needn't be nearer the real one than the gap without."], "caution": "Some of these results are doubtful; see the notes after them.", "values": {"refractive_index_at_long_wavelengths": 3.28, "electronic_permittivity": 10.7, "refractive_index_at_589_nm": 4.02, "refractive_index_at_589_nm_by_polarisation": {"along a": 4.14, "along b": 4.17, "along c": 3.74}, "birefringence_at_long_wavelengths": 0.297, "birefringence_at_589_nm": 0.429, "abbe_number": null, "onset_of_direct_absorption_at_1_per_μm_eV": 2.06, "onset_above_band_gap_eV": 0.2, "onset_of_direct_absorption_at_10_per_μm_eV": 2.43, "direct_absorption_at_589_nm_per_μm": 1.3, "efficiency_of_an_ideal_solar_cell_0.5_μm_thick_by_direct_absorption_percent": 19.9}, "structure": {"cell": {"a": 10.571, "b": 3.935, "c": 12.783}, "sites": [["Bi", "4c", 0.1668, 0.25, 0.0334], ["Sb", "4c", 0.0325, 0.25, 0.6404], ["S", "4c", 0.1383, 0.25, 0.4653], ["S", "4c", 0.3216, 0.25, 0.2059], ["S", "4c", 0.4641, 0.25, 0.6245]], "relaxed_in": "r²SCAN+rVV10", "starting_structure": "a calculated one from the Alexandria database"}, "ground_state": {"method": "r²SCAN+rVV10", "program": "dft", "energy_above_hull_meV_per_atom": 25, "magnetic_order": "none"}, "notes_on_the_results": {"notes": ["Every transition is moved up by 0.38 eV, which makes the least direct gap 1.89 eV, as in HSE06. The band gap in HSE06 is 1.86 eV, and without phonons nothing is absorbed between the two.", "The transition across r²SCAN+rVV10's least direct gap, at a point near k = (0.33, 0, 0), is weak: its Kane energy 2|p|²/m is 0.27 eV, as a mean over polarisations (0.81 along a, 0.00 along b and 0.00 along c). The first transition at that point whose mean Kane energy is 1 eV or more lies 0.78 eV higher.", "Some polarisation reaches 1 per μm at 2.01 eV, and at 2.18 eV all of them do, a spread of 0.18 eV. By axis, it is first reached at 2.03 eV along a, 2.18 eV along b and 2.01 eV along c.", "Up to 9 eV, the mean ε₂, smoothed, has a peak of 21 at 3.7 eV.", "Light of 589 nm lies above the direct gap, so the index there is the real part of a complex one, which we haven't tested and which can change fast with the wavelength. The mean index rises by 0.6332 from 656 to 486 nm, for an Abbe number of 4.8, which doesn't count, since the crystal absorbs at or near those wavelengths.", "Sunlight (AM1.5G) offers 18.0 mA/cm² above the band gap of 1.86 eV, of which a film 500 nm thick on a mirror, with no reflection at its front, absorbs 13.9. With only the radiative loss of a perfect absorber with that gap, a film's efficiency would be 19.9%.", "Spin–orbit coupling, which is left out, narrows the least direct gap by 0.47 eV, and may move the onsets by as much. The absorption at 589 nm could then be much stronger. A solar cell's efficiency could be far from this one.", "The remaining notes are on the crystal's structure and ground state.", "Another structure of this formula, one from the Materials Project in space group Pnma too but with its atoms arranged differently, lies 23 meV per atom below the crystal."]}, "run_times": {"this_property": ["HSE06 single point with band energies (20 atoms, 32 k-points, bands at 4 k-points): 35 s on 32 vCPUs (AMD EPYC).", "r²SCAN+rVV10 single point with independent-particle optics, 2 runs (20 atoms, 40 k-points): 36 s (1 k-point for the optics, 36 empty bands) and 9.7 min (96 empty bands) on 4 vCPUs (AMD EPYC).", "Together these used 60 vCPU-minutes."]}}